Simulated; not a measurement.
{"formula": "Ba3FeN3", "space_group": "P6_3/m", "property": "band gap", "method": {"name": "HSE06, without phonons or spin–orbit coupling", "program": "dft", "known_error": "In our tests on 44 magnetic insulators of 3d metals, HSE06 missed the measured gap, mostly an edge of absorption, by 0.7 eV on average, and was usually too wide."}, "notes": ["HSE06 can open a false gap in a magnetic chalcogenide, pnictide or intermetallic compound of V, Cr, Fe, Co or Ni that is really a metal, or make a real gap far too wide: in one of our tests three times the measured one.", "The remaining notes are on the crystal's structure and ground state.", "r²SCAN can choose the wrong magnetic order, or give one to a crystal that really has none."], "caution": "The crystal's structure or ground state is in some doubt; see the notes after the results.", "values": {"band_gap_eV": 0.28, "gap_type": "indirect", "valence_top_at": "A", "conduction_bottom_at": "H", "least_direct_gap_eV": 0.43, "least_direct_gap_at": "A"}, "structure": {"cell": {"a": 8.103, "c": 5.556}, "sites": [["Ba", "6h", 0.3634, 0.0837, 0.25], ["Fe", "2c", "1/3", "2/3", 0.25], ["N", "6h", 0.1294, 0.6823, 0.25]], "relaxed_in": "r²SCAN", "starting_structure": "a calculated one from the Materials Project"}, "ground_state": {"method": "r²SCAN", "program": "dft", "energy_above_hull_meV_per_atom": 0, "band_gap_eV": 0.28, "magnetic_order": "antiferromagnetic"}, "notes_on_the_results": {"notes": ["The remaining notes are on the crystal's structure and ground state.", "Calculated moments can open a gap as narrow as this crystal's in one that is really a metal, as r²SCAN's do in TaSe₂, though a real gap may also be wider."]}, "run_times": {"this_property": ["HSE06 single point with band energies, 3 runs (14 atoms, 36 k-points, spin-polarised): from 1.8 min (bands at 1 k-point) to 3.1 min (bands at 3 k-points) on 16 vCPUs (AMD EPYC), summing to 7.4 min.", "PBEsol+U single point, 4 runs (14 atoms, 12 k-points, spin-polarised): 11 to 14 s each on 4 vCPUs, summing to 49 s.", "PBEsol+U search for the lowest filling of the orbitals (14 atoms, 12 k-points, spin-polarised, light settings): 5 s on 4 vCPUs (AMD EPYC).", "Together these used 2.0 vCPU-hours."]}}